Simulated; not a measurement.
{"material": "SrSi", "space_group": "Cmcm (63)", "method": "Plane-wave PAW DFT in our DFT code, on a perfect, fully ordered crystal, which may really be disordered, or stable only at another pressure or temperature. The main method, r²SCAN, relaxed it at 0 K within its space group, and searched its primitive cell for a lower electronic or magnetic state. Its Fermi surface is in r²SCAN, PBEsol, LAK (the meta-GGA of Lebeda, Aschebrock and Kümmel), HSE06 and r²SCAN with spin–orbit coupling, all from that structure and any moments, with no further search. Spin–orbit coupling is left out unless it's named. The interpolated bands were cut into sheets at a row of energies, for a thermal mean at 295 K, and Chambers's formula was summed over the electrons' semiclassical orbits on them, without magnetic breakdown. Except in any section on phonons, the scattering isn't calculated. Every state is assumed to have either the same mean free path λ or the same relaxation time, whose size then cancels from the weak-field Hall coefficient.", "definitions": "The Hall tensor R is that of E = (R B) × J, and is negative for electrons. Its mean is a third of its trace. The Hall density is 1/|eR|, from that mean, and counts the carriers only for a single round pocket. ρλ is the resistivity times an equal path, and its mean is that of the mean conductivity. The Hall mobility is the size of the mean R over the mean resistivity, so in an anisotropic metal it mixes directions. It's left out where the anisotropy is extreme, or puts it above the mobility for every choice of axes. The ballistic conductance is per area of the named plane. x lies along a, y in the plane of a and b, and z at right angles to both.", "tests": "Our tests, as shares of a Hall tensor's largest component (or of 0.5e-10 m³/C, if that is more), for assumed scattering: in the main method, finer meshes and sheets moved about 4,000 metals' tensors at 0 K by a median 0.3%, about one in 100 by over 10%, and the worst by 56%. Our own sum over the triangles stands in for the orbits where the usual sheets failed, where ρλ differs over tenfold between directions, or where the tensors at 0 and 295 K lie very far apart. In PBEsol, VASP with BoltzTraP2 repeated 131 cells of up to 8 atoms within a median 2.5% for equal paths and 5% for equal times, though a tenth were over about 20% off, and the worst 73%. The finer settings moved the mean transverse magnetoresistance at 100 T nm by a median 0.3% of itself and up to 20%, where it's over 0.001%. HSE06's k-mesh is twice as coarse as the others', and neither it nor the phonons' meshes were tested.", "lab_check": "Our Hall coefficients missed their lab check, which was fixed beforehand for equal paths. In 15 nonmagnetic compounds at room temperature, two of them silicides and none an aluminide, the main method's differed from the measured ones by a median 59%, with one sign wrong, and 5 of 14 elements' signs were wrong too. For equal times the compounds' differed by 57%, with no sign wrong. With the phonons' own scattering they differed by 39%, with no sign wrong, in the 14 that gave a value. Most of the measurements are of films or were read off figures, and three doubtful ones were left out. Other studies of three of our worst misses, which we looked for only afterwards, differ from those used by up to tenfold and lie nearer to ours, so these figures may overstate our errors up to twofold.", "series": ["The Si–Sr system: Hall coefficients", "Crystals in Cmcm with 2 Si and 2 X in the primitive cell: Hall coefficients", "Crystals in Cmcm with 2 Sr and 2 X in the primitive cell: Hall coefficients"], "doubts": ["Some of these results are doubtful; see the notes after them."], "with_the_phonons'_scattering": {"method": "The linearised Boltzmann equation was solved at 295 K, at each functional's own 0 K lattice and without spin–orbit coupling, with harmonic phonons and their couplings from density-functional perturbation theory. It leaves out thermal expansion, anharmonicity, defects and all other scattering. The mean free path is ρλ over the resistivity, averaged over three axes.", "by_method": {"r²SCAN": {"Hall_coefficient_1e-10_m3_C": {"field along a": -18.5, "field along b": 24.5, "field along c": -2.34, "mean": 1.23}, "resistivity_uohm_cm": {"along a": 49.8, "along b": 96.8, "along c": 23.8, "mean": 41.4}, "mean_free_path_nm": 10.3, "cell_lengths_A": [4.823, 11.325, 4.053]}, "PBEsol": {"Hall_coefficient_1e-10_m3_C": {"field along a": -14.2, "field along b": 10.2, "field along c": 2.46, "mean": -0.516}, "resistivity_uohm_cm": {"along a": 46.6, "along b": 77.6, "along c": 21.7, "mean": 37.3}, "mean_free_path_nm": 8.71, "cell_lengths_A": [4.747, 11.257, 4.0]}, "RPBE": {"Hall_coefficient_1e-10_m3_C": {"field along a": -16.4, "field along b": 13.9, "field along c": -1.02, "mean": -1.18}, "resistivity_uohm_cm": {"along a": 50.3, "along b": 91.1, "along c": 24.4, "mean": 41.8}, "mean_free_path_nm": 8.74, "cell_lengths_A": [4.867, 11.52, 4.088]}}, "the_resistivity's_lab_check": "This method missed its lab check. At room temperature the main method differed from the measured phonon-limited resistivities of 10 compounds by a factor of 1.6 on average (7 too low). Studies of one compound can differ by 70%. It differed from 16 less certain values, most of which include defects' resistance, by a factor of 1.9 on average (15 too low).", "notes_on_the_results": {"doubts": ["With the phonons' scattering, the methods disagree on the mean Hall coefficient's sign."]}}, "Hall_coefficient_at_295_K_for_assumed_scattering_1e-10_m3_C": {"r²SCAN": {"equal_mean_free_paths": {"field along a": -19.9, "field along b": 15.5, "field along c": -6.86, "mean": -3.74}, "equal_relaxation_times": {"field along a": -12.6, "field along b": 32.7, "field along c": 7.11, "mean": 9.06}}, "PBEsol": {"equal_mean_free_paths": {"field along a": -14.9, "field along b": 8.9, "field along c": 0.613, "mean": -1.79}, "equal_relaxation_times": {"field along a": -12.1, "field along b": 17.9, "field along c": 8.28, "mean": 4.68}}, "LAK": {"equal_mean_free_paths": {"field along a": -26.4, "field along b": 24.0, "field along c": -7.4, "mean": -3.24}, "equal_relaxation_times": {"field along a": -14.8, "field along b": 52.6, "field along c": 13.9, "mean": 17.2}}, "HSE06": {"equal_mean_free_paths": {"field along a": -22.0, "field along b": 18.6, "field along c": -5.1, "mean": -2.83}, "equal_relaxation_times": {"field along a": -14.0, "field along b": 38.5, "field along c": 10.2, "mean": 11.6}}, "r²SCAN with spin–orbit coupling": {"equal_mean_free_paths": {"field along a": -19.8, "field along b": 15.5, "field along c": -6.94, "mean": -3.73}, "equal_relaxation_times": {"field along a": -12.5, "field along b": 32.8, "field along c": 7.08, "mean": 9.13}}}, "its_mean_for_equal_paths": {"sign": "All 5 methods with a value have it negative, though they share that assumption.", "range_across_methods_1e-10_m3_C": 1.95, "as_percent_of_their_mean_size": 64.0, "equal_times_give_the_opposite_sign_in": ["r²SCAN", "PBEsol", "LAK", "HSE06", "r²SCAN with spin–orbit coupling"]}, "by_band_in_r²SCAN_for_equal_paths": {"about": "The bands near the Fermi level, upwards in energy, but for those with next to no part. Two that a screw axis sticks together on a face of the zone count as one.", "bands": [{"percent_of_the_conductivity": 55.0, "part_of_the_mean_Hall_coefficient_1e-10_m3_C": 14.8}, {"percent_of_the_conductivity": 45.0, "part_of_the_mean_Hall_coefficient_1e-10_m3_C": -18.6}]}, "magnetoresistance": {"about": "The rise of the resistivity in a field, in % and to no finer than 0.001, for equal paths. It depends only on the field times the path. A mean is over fields and currents along x, y and z. These values have no lab check.", "transverse_mean": {"r²SCAN": {"100 T nm": 1.1, "1000 T nm": 57.0}, "PBEsol": {"100 T nm": 1.0, "1000 T nm": 50.0}, "LAK": {"100 T nm": 1.4, "1000 T nm": 70.0}, "HSE06": {"100 T nm": 1.2, "1000 T nm": 63.0}, "r²SCAN with spin–orbit coupling": {"100 T nm": 1.3, "1000 T nm": 57.0}}, "longitudinal_mean": {"r²SCAN": {"100 T nm": 0.3, "1000 T nm": 7.8}, "PBEsol": {"100 T nm": 0.35, "1000 T nm": 10.0}, "LAK": {"100 T nm": 0.36, "1000 T nm": 8.4}, "HSE06": {"100 T nm": 0.35, "1000 T nm": 8.8}, "r²SCAN with spin–orbit coupling": {"100 T nm": 0.31, "1000 T nm": 7.8}}, "in_r²SCAN_at_100_T_nm": {"field along x": {"current along x": 0.3, "current along y": 1.7, "current along z": 0.36}, "field along y": {"current along x": 1.7, "current along y": 0.5, "current along z": 1.1}, "field along z": {"current along x": 0.47, "current along y": 1.3, "current along z": 0.11}}}, "Fermi_surface": {"r²SCAN": {"rho_lambda_1e-16_ohm_m2": {"along a": 50.0, "along b": 90.4, "along c": 27.7, "mean": 44.7}, "mean_speed_1e5_m_s": 4.75, "ballistic_conductance_1e15_S_m2": {"(001)": 0.225, "(100)": 0.15, "(010)": 0.0979, "(110)": 0.148, "(101)": 0.201, "(011)": 0.215, "(111)": 0.196}}, "PBEsol": {"rho_lambda_1e-16_ohm_m2": {"along a": 40.8, "along b": 69.9, "along c": 23.2, "mean": 36.7}, "mean_speed_1e5_m_s": 4.55, "ballistic_conductance_1e15_S_m2": {"(001)": 0.27, "(100)": 0.182, "(010)": 0.124, "(110)": 0.182, "(101)": 0.243, "(011)": 0.259, "(111)": 0.237}}, "LAK": {"rho_lambda_1e-16_ohm_m2": {"along a": 59.6, "along b": 111.0, "along c": 33.6, "mean": 54.0}, "mean_speed_1e5_m_s": 4.64, "ballistic_conductance_1e15_S_m2": {"(001)": 0.186, "(100)": 0.126, "(010)": 0.0805, "(110)": 0.123, "(101)": 0.166, "(011)": 0.178, "(111)": 0.162}}, "HSE06": {"rho_lambda_1e-16_ohm_m2": {"along a": 52.7, "along b": 96.3, "along c": 30.7, "mean": 48.5}, "mean_speed_1e5_m_s": 5.27, "ballistic_conductance_1e15_S_m2": {"(001)": 0.204, "(100)": 0.141, "(010)": 0.0921, "(110)": 0.139, "(101)": 0.184, "(011)": 0.196, "(111)": 0.18}}, "r²SCAN with spin–orbit coupling": {"rho_lambda_1e-16_ohm_m2": {"along a": 50.0, "along b": 90.3, "along c": 27.8, "mean": 44.7}, "mean_speed_1e5_m_s": 4.75, "ballistic_conductance_1e15_S_m2": {"(001)": 0.224, "(100)": 0.15, "(010)": 0.0979, "(110)": 0.148, "(101)": 0.201, "(011)": 0.215, "(111)": 0.196}}}, "at_0_K": {"Hall_coefficient_1e-10_m3_C": {"r²SCAN": {"equal_mean_free_paths": {"field along a": -20.1, "field along b": 15.5, "field along c": -7.83, "mean": -4.13}, "equal_relaxation_times": {"field along a": -12.7, "field along b": 33.0, "field along c": 6.53, "mean": 8.93}}, "LAK": {"equal_mean_free_paths": {"field along a": -26.8, "field along b": 23.9, "field along c": -8.58, "mean": -3.82}, "equal_relaxation_times": {"field along a": -14.9, "field along b": 53.1, "field along c": 13.5, "mean": 17.2}}, "HSE06": {"equal_mean_free_paths": {"field along a": -22.2, "field along b": 18.7, "field along c": -6.17, "mean": -3.22}, "equal_relaxation_times": {"field along a": -13.9, "field along b": 38.9, "field along c": 9.71, "mean": 11.5}}, "r²SCAN with spin–orbit coupling": {"equal_mean_free_paths": {"field along a": -20.1, "field along b": 15.5, "field along c": -7.87, "mean": -4.13}, "equal_relaxation_times": {"field along a": -12.7, "field along b": 33.0, "field along c": 6.5, "mean": 8.95}}}, "largest_change_of_a_component_with_finer_meshes_and_sheets_in_r²SCAN": {"equal_mean_free_paths": {"1e-10_m3_C": 0.018, "percent_of_the_largest_component": 0.1}, "equal_relaxation_times": {"1e-10_m3_C": 0.024, "percent_of_the_largest_component": 0.1}}}, "copper_calculated_likewise": {"Hall_coefficient_at_295_K_1e-10_m3_C": {"with_the_phonons'_scattering": {"r²SCAN": -0.399, "PBEsol": -0.389, "RPBE": -0.477}, "equal_mean_free_paths": {"r²SCAN": -0.357, "PBEsol": -0.358, "LAK": -0.35, "HSE06": -0.375}, "equal_relaxation_times": {"r²SCAN": -0.452, "PBEsol": -0.453, "LAK": -0.444, "HSE06": -0.472}}, "transverse_magnetoresistance_at_100_T_nm_percent": {"r²SCAN": 0.027, "PBEsol": 0.027, "LAK": 0.027, "HSE06": 0.028}}, "structure_in_r²SCAN": {"conventional_cell": {"lengths_A": [4.8231, 11.3247, 4.0528], "angles_deg": [90.0, 90.0, 90.0]}, "primitive_vectors_A": [[2.4116, -5.6624, 0.0], [2.4116, 5.6624, 0.0], [0.0, 0.0, 4.0528]], "fractional_sites": [["Sr", 0.8614, 0.1386, 0.25], ["Sr", 0.1386, 0.8614, 0.75], ["Si", 0.5637, 0.4363, 0.25], ["Si", 0.4363, 0.5637, 0.75]]}, "notes_on_the_results": {"doubts": ["The mean Hall coefficient's sign depends on the scattering: r²SCAN's for equal paths is the opposite of that for equal times and the phonons' own scattering in r²SCAN, and so may be wrong.", "In r²SCAN its bands' parts of the mean Hall coefficient for equal paths nearly cancel, so unequal scattering could change even its sign.", "In r²SCAN its ρλ differs 3.3-fold between directions, so a polycrystal's Hall coefficient can lie far from this mean."]}, "run_times": ["r²SCAN relaxation of the crystal, with a search for lower electronic states, in our DFT code (4 atoms): 145 s on 32 vCPUs (Intel Xeon).", "r²SCAN Fermi sheets at 295 K, with their orbits in a magnetic field, in our DFT code (4 atoms): 57 s on 16 vCPUs (Intel Xeon).", "r²SCAN Fermi sheets at 0 K, with their orbits in a magnetic field, in our DFT code, 2 runs (4 atoms): 15 to 54 s each on 16 vCPUs (Intel Xeon).", "PBEsol Fermi sheets at 295 K, with their orbits in a magnetic field, in our DFT code (4 atoms): 27 s on 16 vCPUs (Intel Xeon).", "LAK Fermi sheets at 295 K, with their orbits in a magnetic field, in our DFT code (4 atoms): 45 s on 16 vCPUs (AMD EPYC).", "LAK Fermi sheets at 0 K, with their orbits in a magnetic field, in our DFT code (4 atoms): 14 s on 16 vCPUs (AMD EPYC).", "HSE06 Fermi sheets at 295 K, with their orbits in a magnetic field, in our DFT code (4 atoms): 58 s on 16 vCPUs (Intel Xeon).", "HSE06 Fermi sheets at 0 K, with their orbits in a magnetic field, in our DFT code (4 atoms): 39 s on 16 vCPUs (Intel Xeon).", "r²SCAN with spin–orbit coupling Fermi sheets at 295 K, with their orbits in a magnetic field, in our DFT code (4 atoms): 131 s on 16 vCPUs (Intel Xeon).", "r²SCAN with spin–orbit coupling Fermi sheets at 0 K, with their orbits in a magnetic field, in our DFT code (4 atoms): 38 s on 16 vCPUs (Intel Xeon).", "r²SCAN phonons and their Hall coefficient, in our DFT code (4 atoms): 1,284 s on 32 vCPUs (Intel Xeon).", "PBEsol relaxation of the crystal, with a search for lower electronic states, in our DFT code (4 atoms): 136 s on 32 vCPUs (Intel Xeon).", "PBEsol phonons and their Hall coefficient, in our DFT code (4 atoms): 624 s on 32 vCPUs (Intel Xeon).", "RPBE relaxation of the crystal, with a search for lower electronic states, in our DFT code (4 atoms): 45 s on 32 vCPUs (AMD EPYC).", "RPBE phonons and their Hall coefficient, in our DFT code (4 atoms): 513 s on 32 vCPUs (AMD EPYC)."]}